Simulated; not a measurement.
{"formula": "Ba4GdPt3O12", "space_group": "C2/m", "property": "electric field gradients and quadrupole couplings", "method": {"name": "r²SCAN", "program": "dft", "known_error": "In our tests on 74 crystals, none a known magnet or with a U, 83 quadrupole couplings lay typically 10% from the measured ones, but small ones can be far off, and in four salts with nearly degenerate d orbitals Fe's Mössbauer splittings were mostly 1.6 to 3 times too large."}, "notes": ["The gradients are for atoms at rest. Vzz is the tensor's principal value of largest size. A coupling is the size of eQVzz/h, for the isotope's tabulated quadrupole moment Q (Stone, IAEA, INDC(NDS)-0833, 2021). A site's number counts its element's sites in the structure's order.", "Spin–orbit coupling is left out, which can move the gradients at and beside Gd and Pt. In our tests it moved some heavy elements' by next to nothing, and Bi's in Bi₂Se₃ by over half.", "The gradient at Gd is less sure than the known error says: in our tests on three metals, Gd's was 0.4 to 1.6 times the measured one.", "The gradients are those of the magnetic state, whose order, uneven filling of the orbitals or slight distortion can give a site a gradient or an asymmetry that the structure's symmetry forbids. Where it makes a site's atoms differ, the largest is given. An NQR line leaves out the hyperfine field of that order, which would split it.", "The remaining notes are on the crystal's structure and ground state.", "Without a U, r²SCAN can turn an insulating oxide or halide with moments into a metal.", "r²SCAN can choose the wrong magnetic order in a metal."], "caution": "Some of these results are doubtful; see the notes after them.", "structure": {"cell": {"a": 10.203, "b": 5.863, "c": 11.129, "beta": 113.54}, "sites": [["Ba", "4i", 0.1313, 0, 0.3737], ["Ba", "4i", 0.2739, 0, 0.8618], ["Gd", "2a", 0, 0, 0], ["Pt", "2d", 0, 0.5, 0.5], ["Pt", "4i", 0.4334, 0, 0.235], ["O", "4i", 0.2396, 0, 0.095], ["O", "4i", 0.376, 0, 0.6038], ["O", "8j", 0.0066, 0.2593, 0.8561], ["O", "8j", 0.1119, 0.2778, 0.6451]], "relaxed_in": "r²SCAN", "starting_structure": "a guess, made by putting other elements into another crystal's structure, and relaxing or resizing it with learned potentials"}, "values": {"sites": {"Ba1": {"Vzz_1e21_V_per_m2": 7.5, "asymmetry": 0.29, "isotope": "137Ba", "quadrupole_coupling_size_MHz": 42.8, "highest_NQR_line_MHz": 21.7}, "Ba2": {"Vzz_1e21_V_per_m2": 5.74, "asymmetry": 0.54, "isotope": "137Ba", "quadrupole_coupling_size_MHz": 32.7, "highest_NQR_line_MHz": 17.2}, "Gd": {"Vzz_1e21_V_per_m2": -4.01, "asymmetry": 0.16, "isotope": "155Gd", "quadrupole_coupling_size_MHz": 123, "highest_NQR_line_MHz": 61.8}, "Pt1": {"Vzz_1e21_V_per_m2": null}, "Pt2": {"Vzz_1e21_V_per_m2": null}, "O1": {"Vzz_1e21_V_per_m2": 11.6, "asymmetry": 0.38, "Vzz_axis": "towards a neighbouring Pt", "isotope": "17O", "quadrupole_coupling_size_MHz": 7.21, "highest_NQR_line_MHz": 2.11}, "O2": {"Vzz_1e21_V_per_m2": -10.8, "asymmetry": 0.37, "Vzz_axis": "along b", "isotope": "17O", "quadrupole_coupling_size_MHz": 6.69, "highest_NQR_line_MHz": 1.96}, "O3": {"Vzz_1e21_V_per_m2": 11.2, "asymmetry": 0.12, "Vzz_axis": "towards a neighbouring Pt", "isotope": "17O", "quadrupole_coupling_size_MHz": 6.91, "highest_NQR_line_MHz": 2.07}, "O4": {"Vzz_1e21_V_per_m2": -11.5, "asymmetry": 0.36, "Vzz_axis": "at 90° to its shortest bond (to Pt)", "isotope": "17O", "quadrupole_coupling_size_MHz": 7.11, "highest_NQR_line_MHz": 2.08}}}, "ground_state": {"method": "r²SCAN", "program": "dft", "energy_above_hull_meV_per_atom": 7, "magnetic_order": "ferromagnetic"}, "notes_on_the_results": {"notes": ["In 10²¹ V/m², Vzz comes out as −2.52 (asymmetry 0.31) at Pt1 and −7.56 (asymmetry 0.01) at Pt2. That isn't given as a value, since it's what is left of large parts that cancel, on which our codes have disagreed.", "By Löwdin's projections, O1's p orbital along the axis of Vzz holds 1.45 electrons, and the two across it 1.74 each on average; O3's p orbital along the axis of Vzz holds 1.46 electrons, and the two across it 1.74 each on average; O4's p orbital along the axis of Vzz holds 1.81 electrons, and the two across it 1.55 each on average. These counts move charge from anions to cations, so they compare only between sites with like neighbours, and to about 0.03 electron. In our tests such counts followed large changes of a gradient, but not always those of about 10%.", "At Ba1, Ba2 and Gd, a coarser mesh of k-points may change the gradient by up to a quarter, or by 0.04 × 10²¹ V/m² where it is small.", "The remaining notes are on the crystal's structure and ground state.", "The ground state's Fermi level lies about 0.2 eV below a gap of about 2.3 eV, with 1 hole between them for every 20 atoms. A functional without exact exchange, or a high symmetry, can spread out a carrier that the real crystal traps."]}, "run_times": {"this_property": ["r²SCAN single point with electric field gradients, 2 runs (20 atoms, spin-polarised): 1.7 min (324 k-points) and 3.2 min (605 k-points) on 16 vCPUs (AMD EPYC).", "r²SCAN single point (20 atoms, 576 k-points, spin-polarised): 4.1 min on 16 vCPUs (AMD EPYC).", "Together these used 2.4 vCPU-hours."]}}